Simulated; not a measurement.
{"formula": "Pt8Al2Si", "space_group": "C2/m", "property": "relaxed structure and formation energy", "method": {"name": "r²SCAN", "program": "our DFT code", "known_error": "On alloys and other crystals with few anions or none in our tests, it missed measured formation enthalpies by 0.05 eV per atom and volumes by 1.5% on average. Its competing phases and elements may have used any of our builds. Put on one zero, their energies agreed within 0.13 meV per atom in nine of ten, but about one magnetic run in fifty ended in another state."}, "notes": ["A learned potential took the relaxation's first steps, and DFT finished it. No distortion of lower symmetry was looked for, except any that an order of spins or orbitals brings, so the crystal may be unstable against one.", "The values with spin–orbit coupling rest on a further run, with no atom moved. All the others leave it out. In our tests on six compounds, our DFT code and VASP differed by 0.01 eV per atom on average in the coupling's effect on the formation energy.", "The hull is built from a list of measured and predicted phases of these elements, in the same method. Most of those were relaxed by a learned potential and then loosely by DFT, which in a few left the potential's cell as it was.", "In our tests the cohesive energies of 22 transition metals missed by 0.4 eV per atom on average, and a compound carries its elements' errors in proportion.", "The states at the Fermi level are averaged over about 0.1 eV.", "A label such as Pt1 counts that element's sites, in the structure's order.", "The formation energy is relative to fcc Pt, fcc Al and diamond Si.", "Our list of phases has no other structure of this formula, so none was compared."], "structure": {"cell": {"a": 16.145, "b": 3.956, "c": 5.442, "beta": 106.44}, "sites": [["Pt", "4i", 0.1061, 0, 0.4179], ["Pt", "4i", 0.1446, 0, 0.9596], ["Pt", "4i", 0.2808, 0, 0.6987], ["Pt", "4i", 0.479, 0, 0.2449], ["Al", "4i", 0.3191, 0, 0.2745], ["Si", "2a", 0, 0, 0]], "relaxed_in": "r²SCAN", "before_relaxation": {"source": "a calculated one from the Alexandria database", "space_group": "C2/m", "cell": {"a": 16.143, "b": 4.002, "c": 5.48, "beta": 106.01}, "sites": [["Pt", "4i", 0.1042, 0, 0.4234], ["Pt", "4i", 0.1457, 0, 0.9646], ["Pt", "4i", 0.2815, 0, 0.6963], ["Pt", "4i", 0.4777, 0, 0.2438], ["Al", "4i", 0.3179, 0, 0.2709], ["Si", "2a", 0, 0, 0]]}}, "values": {"formation_energy_eV_per_atom": -0.681, "energy_above_hull_meV_per_atom": 68, "cohesive_energy_eV_per_atom": 5.89, "band_gap_eV": 0.0, "states_at_fermi_level_per_eV_per_atom": 0.37, "unenhanced_sommerfeld_coefficient_mJ_per_K2_per_mol_of_atoms": 0.88, "density_g_per_cm3": 16.37, "volume_Å3_per_atom": 15.15, "magnetic_order": "none", "formation_energy_with_spin_orbit_eV_per_atom": -0.641, "band_gap_with_spin_orbit_eV": 0.0, "states_at_fermi_level_with_spin_orbit_per_eV_per_atom": 0.37, "dimensions_of_bonding": 3, "is_polar": false, "nearest_neighbours_Å": {"Pt–Si": 2.41, "Pt–Al": 2.51}, "neighbours": {"Pt1": "1 Si at 2.43 Å, 2 Al at 2.65 Å and 7 Pt at 2.74 to 2.88 Å", "Pt2": "1 Si at 2.41 Å, 3 Al (2 at 2.51 and 1 at 2.85 Å) and 7 Pt at 2.74 to 2.94 Å", "Pt3": "4 Al (1 at 2.55, 2 at 2.58 and 1 at 3.02 Å) and 8 Pt at 2.75 to 2.94 Å", "Pt4": "2 Si at 2.46 Å, 1 Al at 2.63 Å and 6 Pt (1 at 2.67, 4 at 2.81 and 1 at 2.93 Å)", "Al": "10 Pt at 2.51 to 3.02 Å", "Si": "8 Pt (2 at 2.41, 2 at 2.43 and 4 at 2.46 Å) [cube]"}, "shortest_distances_of_other_pairs_Å": {"Al–Al": 3.75, "Si–Si": 3.96}, "lowest_mixture_of_other_formulas": [{"formula": "Pt3Al", "space_group": "P4/mbm", "share_of_atoms": 0.606, "formation_energy_eV_per_atom": -0.736, "structure_is_from": "the Materials Project"}, {"formula": "Pt5Si2", "space_group": "I4/m", "share_of_atoms": 0.212, "formation_energy_eV_per_atom": -0.69, "structure_is_from": "our own calculations"}, {"formula": "Pt4AlSi", "space_group": "P4/mmm", "share_of_atoms": 0.182, "formation_energy_eV_per_atom": -0.861, "structure_is_by_analogy": true}], "energy_above_that_mixture_meV_per_atom": 68}, "notes_on_the_results": {"notes": ["No lower state came from starting with parallel spins."]}, "run_times": {"relaxation_and_ground_state": ["The learned potential PET-MAD, first guess at the structure, which DFT may not use (11 atoms): 15 s on 4 vCPUs (AMD EPYC).", "Our DFT code, r²SCAN single point, 2 runs (11 atoms): 13 s (225 k-points, light settings) and 14 s (64 k-points, spin-polarised) on 4 vCPUs (Intel Xeon).", "Our DFT code, r²SCAN single point, 3 runs (11 atoms): from 5 s (225 k-points, spin-polarised, light settings) to 16 s (630 k-points) on 16 vCPUs (AMD EPYC), summing to 28 s.", "Our DFT code, r²SCAN relaxation, 2 runs (11 atoms): 13 s (240 k-points, 6 steps) and 13 s (630 k-points, 5 steps) on 16 vCPUs (AMD EPYC).", "Our DFT code, r²SCAN single point with band energies (11 atoms, 280 k-points, bands at 372 k-points): 25 s on 16 vCPUs (Intel Xeon).", "Our DFT code, r²SCAN single point with density of states (11 atoms, 120 k-points, 960-point k-mesh for the density of states): 8 s on 16 vCPUs (AMD EPYC).", "Our DFT code, r²SCAN+SOC single point with density of states (11 atoms, 120 k-points, 960-point k-mesh for the density of states): 30 s on 16 vCPUs (AMD EPYC).", "Together these used 34 vCPU-minutes."]}}